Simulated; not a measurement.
{"formula": "YPS", "space_group": "Pnma", "property": "elastic stiffness", "method": {"name": "r²SCAN, from the stresses under strains of about 1% with the atoms relaxed, at 0 K", "program": "dft", "known_error": "In our tests of r²SCAN on semiconductors and insulators without moments, the bulk modulus was typically 6% from the measured one (167 crystals), and the shear modulus 4%, mostly too high (57)."}, "notes": ["The constants are the independent ones, in Voigt's notation, with x along a and y in the plane of a and b.", "The first three moduli are a polycrystal's, as Hill's means of Reuss's and Voigt's bounds, and they give the sound speeds and the Debye temperature. The hydrostatic bulk modulus is a single crystal's, in the limit of zero pressure. The minimum conductivity is Cahill's estimate of what vibrations alone would carry in the same solid fully disordered, at high temperature, and isn't the crystal's.", "An elastically stable crystal can still have unstable vibrations."], "values": {"bulk_modulus_GPa": 85.4, "shear_modulus_GPa": 55.8, "young_modulus_GPa": 137, "poisson_ratio": 0.23, "elastically_stable": true, "elastic_constants_GPa": {"C11": 184, "C12": 17.9, "C13": 49.0, "C22": 210, "C23": 39.9, "C33": 162, "C44": 44.4, "C55": 44.8, "C66": 49.8}, "density_g_per_cm3": 4.2, "hydrostatic_bulk_modulus_GPa": 85.4, "bulk_modulus_bounds_GPa": [85.4, 85.5], "shear_modulus_bounds_GPa": [53.8, 57.7], "universal_anisotropy_index": 0.36, "bulk_over_shear_modulus": 1.53, "young_moduli_along_x_y_z_GPa": [169, 200, 143], "linear_compressibilities_along_x_y_z_per_TPa": [4.01, 3.65, 4.06], "longitudinal_sound_speed_km_per_s": 6.17, "transverse_sound_speed_km_per_s": 3.64, "mean_sound_speed_km_per_s": 4.04, "debye_temperature_K": 443, "minimum_lattice_thermal_conductivity_W_per_m_K": 1.0}, "structure": {"cell": {"a": 5.378, "b": 5.335, "c": 16.744}, "sites": [["Y", "4c", 0.0124, 0.25, 0.147], ["Y", "4c", 0.4855, 0.25, 0.8619], ["P", "8d", 0.2043, 0.5386, 0.9972], ["S", "4c", 0.0089, 0.25, 0.3162], ["S", "4c", 0.4867, 0.25, 0.6888]], "relaxed_in": "r²SCAN", "starting_structure": "a calculated one from the Materials Project"}, "ground_state": {"method": "r²SCAN", "program": "dft", "energy_above_hull_meV_per_atom": 0, "magnetic_order": "none"}, "notes_on_the_results": {"notes": ["The remaining notes are on the crystal's structure and ground state.", "At its size, the gap in r²SCAN is typically 20 to 40% too narrow, by our tests, and can be under half the real one."]}, "run_times": {"this_property": ["r²SCAN relaxation in a fixed cell for the elastic constants, 7 runs (24 atoms, 120 k-points): from 22 s (3 steps) to 46 s (5 steps) on 16 vCPUs (AMD EPYC), summing to 4.1 min."]}}